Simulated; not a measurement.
{"formula": "SrAu2In5", "space_group": "Immm", "property": "orbital make-up of the electronic states", "method": {"name": "r²SCAN, with Löwdin's projections of the states", "program": "our DFT code", "known_error": "In our tests on 61 crystals, our DFT code and VASP agreed within 0.05 eV on a centre and 1 point on a share nine times in ten, but another choice of orbitals often changes a share by 10 to 60% of itself, and typically moves a centre by 0.1 eV, or by 0.3 for an early metal's d and 0.7 for a metal's p."}, "notes": ["Our DFT code projects the states on free atoms' orbitals, made orthogonal by Löwdin's method, and our own script averages over energy, so counts and shares are approximate.", "A shell's centre is the mean energy of the middle 80% of its filled states, over all its element's atoms, and its marks are the means around their 10% and 90% points. Its count includes its share of the bonds, so a formally empty shell has one too.", "Energies are from the Fermi level, and states are counted down to −12 eV, or −17 for In 5s and In 5p. A shell may have gaps between its marks, so its centre is a mean and needn't be a level. Weight in a distant band can pull a mark far out, and the centre too.", "Densities of states are of both spins, and are converged to about 5%, except beside narrow peaks and in dips. Those at the Fermi level are averaged over about 0.1 eV, so beside a steep edge they take in its tail.", "The rest of the states lies in shells that aren't named, such as most elements' outer s, or in no orbital, as between the atoms. Most metals' empty p shells aren't projected on, so their neighbours' counts and shares take in part of that weight.", "The empty d shell of Sr is projected on for the shares, and not for the counts.", "The d shell of Sr is wide enough to take in part of the neighbours' states, so its weight at the Fermi level can be too high.", "These states are calculated without spin–orbit coupling, which would split Au 5d and In 5p."], "values": {"filled_shells": {"Au 5d": {"electrons_per_atom": 9.6, "centre_eV": -5.24, "lower_mark_eV": -6.1, "upper_mark_eV": -4.0}, "In 5s": {"electrons_per_atom": 1.2, "centre_eV": -5.63, "lower_mark_eV": -9.1, "upper_mark_eV": -1.5}, "In 5p": {"electrons_per_atom": 2.2, "centre_eV": -3.54, "lower_mark_eV": -7.8, "upper_mark_eV": -0.7}}, "states_at_the_fermi_level_per_eV_per_atom": 0.34, "mean_states_per_eV_per_atom_in_ranges_from_the_fermi_level": {"−1.5 to 0 eV": 0.34, "−0.3 to 0 eV": 0.31, "0 to 0.3 eV": 0.34, "0 to 1.5 eV": 0.36}, "shares_at_the_fermi_level_percent": {"In 5p": 53, "In 5s": 21, "Sr 4d": 10, "Au 5d": 6, "the rest": 11}, "states_at_the_fermi_level_per_eV_per_atom_of_its_element": {"Sr 4d": 0.26, "Au 5d": 0.079, "In 5s": 0.11, "In 5p": 0.29}}, "structure": {"cell": {"a": 4.44, "b": 8.255, "c": 10.828}, "sites": [["Sr", "2a", 0, 0, 0], ["Au", "4j", 0.5, 0, 0.2394], ["In", "2d", 0.5, 0, 0.5], ["In", "8l", 0, 0.1912, 0.3528]], "relaxed_in": "r²SCAN", "starting_structure": "a calculated one from the Open Quantum Materials Database"}, "ground_state": {"method": "r²SCAN", "program": "our DFT code", "energy_above_hull_meV_per_atom": 43, "magnetic_order": "none"}, "notes_on_the_results": {"notes": ["Within 1.5 eV of the Fermi level the density of states, per eV and atom and averaged over about 0.1 eV, is highest (0.50) at the upper end of that range. Within 1.5 eV of the Fermi level it is lowest (0.28) at +0.50 eV."]}, "run_times": {"this_property": ["Our DFT code, r²SCAN single point with density of states, 2 runs (8 atoms, 9×9×9 k-mesh, 17×17×17 k-mesh for the density of states): 64 to 68 s each on 16 vCPUs (Intel Xeon).", "Of these, the runs added for the analysis of the shells (methods run: r²SCAN) used 18 vCPU-minutes.", "Of these, the runs added for the analysis of the Fermi level (methods run: r²SCAN) used 17 vCPU-minutes.", "A calculation may also rest on runs that weren't added for it."]}}